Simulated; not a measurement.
{"formula": "MgMnGaO4", "space_group": "P4_122", "property": "band gap and magnetic moments under pressure", "method": {"name": "r²SCAN+U (U = 1.7 eV on Mn), from cells of slightly less and more volume with the shape and atoms relaxed, at 0 K", "program": "dft", "known_error": "In our tests of r²SCAN on nine mostly stiff crystals without moments, the gap's dE/d ln V was on average 1.0 eV from the measured one and its dE/dP 7 meV per GPa, though a soft crystal's error per GPa can be many times that, and those tests say nothing of a magnet's slopes."}, "notes": ["The remaining notes are on the crystal's structure and ground state.", "In our tests on oxides, the gap in r²SCAN with a U missed measured ones by 0.5 eV on average, and was about as often too wide as too narrow.", "r²SCAN+U can choose the wrong magnetic order, or give one to a crystal that really has none."], "caution": "The crystal's structure or ground state is in some doubt; see the notes after the results.", "structure": {"cell": {"a": 5.804, "c": 8.831}, "sites": [["Mg", "4c", 0.2484, 0.2484, 0.375], ["Mn", "4a", 0, 0.2512, 0], ["Ga", "4b", 0.5, 0.2504, 0], ["O", "8d", 0.0295, 0.2489, 0.7502], ["O", "8d", 0.2498, 0.4806, 0.9853]], "relaxed_in": "r²SCAN+U (U = 1.7 eV on Mn)", "starting_structure": "a calculated one from the Open Quantum Materials Database"}, "values": {"gap_slope_with_pressure_meV_per_GPa": -6.7, "gap_slope_with_log_volume_eV": 1.11, "least_direct_gap_slope_with_log_volume_eV": 1.1, "log_moment_slope_with_log_volume": 0.26, "hydrostatic_bulk_modulus_GPa": 167}, "ground_state": {"method": "r²SCAN+U", "program": "dft", "energy_above_hull_meV_per_atom": 33, "band_gap_eV": 1.74, "magnetic_order": "antiferromagnetic"}, "notes_on_the_results": {"notes": ["With 2% less and more volume (steps of 0.02 in ln V), and the shape and atoms relaxed, in the same magnetic order, the pressure changes by +3.50 and −3.18 GPa, which is a bulk modulus of 167 GPa. Each 1% of volume changes a by 0.27% and c by 0.46%.", "The r²SCAN+U gap changes by −23 meV when squeezed and by +22 meV when stretched, so dE/d ln V is 1.11 eV and dE/dP is −6.7 meV per GPa.", "The gap stays direct, so the least direct gap has nearly the same slope.", "The integral of the spin density's size, which is 0.60 μB per atom, changes by −0.51% when squeezed and by +0.52% when stretched, so d ln m/d ln V is 0.26.", "The remaining notes are on the crystal's structure and ground state.", "In rougher runs, whose k-points may differ, another magnetic order lies only 2.0 meV per Mn above the one that is given, and has a gap in r²SCAN+U that is about 0.5 eV narrower."]}, "run_times": {"this_property": ["r²SCAN+U relaxation in a fixed cell, 5 runs (56 atoms, 5×5×5 k-mesh, spin-polarised): from 85 s (2 steps) to 3.5 min (4 steps) on 16 vCPUs (Intel Xeon), summing to 10 min.", "r²SCAN+U single point with band energies, 3 runs (56 atoms, 5×5×5 k-mesh, bands at 25 k-points, spin-polarised): 58 s to 2.5 min each on 16 vCPUs, summing to 5.6 min.", "Together these used 4.3 vCPU-hours."]}}